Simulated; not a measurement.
{"formula": "CeWO4Cl", "space_group": "P2_1/c", "property": "relaxed structure and ground state", "method": {"name": "BLYP", "program": "dft", "in_general": "The crystal is relaxed with density functional theory in a plane-wave PAW code, using BLYP, a GGA functional, with spin. DFT starts from a learned potential's guess (PET-MAD or PET-OMat) where that lies near the starting structure, and from the starting structure too where the guess goes far. A few collinear magnetic orders are tried wherever a moment survives, and the relaxation keeps the starting symmetry unless such an order lowers it. All this is at 0 K, for perfectly ordered crystals, without zero-point energy, spin–orbit coupling, a Hubbard U or long-range dispersion forces."}, "notes": ["Ce's 4f electrons are in the valence. Functionals often place such levels poorly, and we haven't tested BLYP on them."], "caution": "Some of these results are doubtful; see the notes after them.", "structure": {"cell": {"a": 20.206, "b": 6.146, "c": 7.844, "beta": 101.19}, "sites": [["Ce", "4e", 0.1082, 0.1967, 0.1793], ["Ce", "4e", 0.3919, 0.697, 0.5716], ["W", "4e", 0.1766, 0.7468, 0.4871], ["W", "4e", 0.3235, 0.2477, 0.812], ["O", "4e", 0.1353, 0.0177, 0.4746], ["O", "4e", 0.1366, 0.0125, 0.9059], ["O", "4e", 0.1679, 0.6828, 0.7115], ["O", "4e", 0.2346, 0.2427, 0.244], ["O", "4e", 0.2656, 0.7474, 0.0079], ["O", "4e", 0.3318, 0.1819, 0.0447], ["O", "4e", 0.3629, 0.5126, 0.2703], ["O", "4e", 0.3659, 0.5167, 0.8408], ["Cl", "4e", 0.0041, 0.7305, 0.6286], ["Cl", "4e", 0.4958, 0.2284, 0.1252]], "relaxed_in": "BLYP", "starting_structure": "a measured one from the Crystallography Open Database", "before_relaxation": {"space_group": "Pc", "cell": {"a": 19.606, "b": 5.895, "c": 7.801, "beta": 101.47}, "sites": [["Ce", "2a", 0, 0.0523, 0], ["Ce", "2a", 0.2076, 0.447, 0.8499], ["Ce", "2a", 0.5, 0.0542, 0.7458], ["Ce", "2a", 0.7077, 0.4475, 0.1028], ["W", "2a", 0.2817, 0.0029, 0.1087], ["W", "2a", 0.4254, 0.4984, 0.9294], ["W", "2a", 0.7819, 0.0014, 0.9141], ["W", "2a", 0.9262, 0.497, 0.7389], ["O", "2a", 0.2398, 0.276, 0.586], ["O", "2a", 0.2408, 0.2702, 0.1498], ["O", "2a", 0.2746, 0.0764, 0.8788], ["O", "2a", 0.335, 0.494, 0.9282], ["O", "2a", 0.3714, 0.008, 0.673], ["O", "2a", 0.4269, 0.4361, 0.705], ["O", "2a", 0.47, 0.243, 0.0193], ["O", "2a", 0.4741, 0.2338, 0.4542], ["O", "2a", 0.7403, 0.2711, 0.8424], ["O", "2a", 0.7413, 0.2776, 0.3952], ["O", "2a", 0.7705, 0.0649, 0.1379], ["O", "2a", 0.834, 0.487, 0.669], ["O", "2a", 0.8715, 0.028, 0.4291], ["O", "2a", 0.9343, 0.4565, 0.9679], ["O", "2a", 0.9731, 0.239, 0.2623], ["O", "2a", 0.9741, 0.2463, 0.7056], ["Cl", "2a", 0.0917, 0.4903, 0.0445], ["Cl", "2a", 0.1145, 0.0108, 0.8077], ["Cl", "2a", 0.5919, 0.4882, 0.7957], ["Cl", "2a", 0.615, 0.0153, 0.0579]]}}, "values": {"volume_Å3_per_atom": 17.07, "density_g_per_cm3": 5.89, "formation_energy_eV_per_atom": -2.743, "band_gap_eV": 0.11, "least_direct_gap_eV": 0.11, "magnetic_order": "ferrimagnetic", "net_spin_moment_μB_per_formula_unit": 0.25, "largest_atomic_spin_moment_μB": 0.93}, "measured": ["The calculation began from the structure of COD 7714752 (Jiao et al., Dalton Transactions, 2023, doi:10.1039/d3dt03640e)."], "notes_on_the_results": {"notes": ["Relaxed CeWO₄Cl: space group P2_1/c, 56 atoms in the primitive cell, 17.07 Å³ per atom, 5.89 g/cm³", "The crystal began in space group Pc with 56 atoms in the primitive cell, and ended within 0.03 Å of this higher symmetry.", "Neighbours: Ce1 and Ce2 have 6 O at 2.51 to 2.62 Å and 3 Cl at 2.98 to 3.34 Å. W1 and W2 have 5 O (4 at 1.77 to 1.86 and 1 at 2.18 Å) [WO₅ trigonal bipyramid]. O1, O2, O7 and O8 have 1 W at 1.84 to 1.86 Å and 2 Ce at 2.51 to 2.59 Å. O3 and O6 have 2 W (1 at 1.84 to 1.85 and 1 at 2.18 Å) (154° apart) and 1 Ce at 2.62 Å. O4 and O5 have 1 W at 1.77 Å and 1 Ce at 2.52 to 2.53 Å. Cl1 and Cl2 have 3 Ce at 2.98 to 3.34 Å. The shortest Ce–W distance is 3.52 Å, W–W 3.92 Å and Ce–Ce 3.98 Å.", "DFT ends in this structure from the starting structure. From a learned potential's guess it ends with 2 of the 56 atoms over 0.15 Å from their places here, by up to 0.36 Å for W, and with other spins. That is 56 meV higher for all 56 atoms together, though on another k-mesh.", "Formation energy: −2.743 eV per atom, from fcc Ce (space group Fm-3m), bcc W (space group Im-3m), O₂ molecules and Cl₂ molecules.", "Magnetism: undecided, since the states that were compared may fill their orbitals differently. The results here are for the one that ends lowest, which is ferrimagnetic, with a net moment of 0.25 μB per formula unit (μ₀M = 0.024 T). Spins are parallel out to 3.98 Å, and opposed in half of the Ce1–Ce1 pairs at 5.30 Å and in all of the Ce2–Ce2 pairs at 5.30 Å. The moments within atomic spheres, whose radii are about 0.4 of each atom's shortest bond and so grow with it, are Ce2 ±0.93; Ce1 0.93 and −0.92 μB.", "This is the lowest state found from 48 collinear starts. On the structure relaxed from parallel spins, rougher runs with fewer k-points give the states these energies in meV per Ce, by the share of pairs that are opposed: none of Ce1–Ce1 at 3.98 Å, none of Ce2–Ce2 at 5.29 Å and half of Ce1–Ce1 at 5.30 Å, −9.0; half of Ce1–Ce1 at 3.98 Å, half of Ce2–Ce2 at 5.29 Å and half of Ce1–Ce1 at 5.30 Å, −8.3; all of Ce1–Ce1 at 3.98 Å, all of Ce2–Ce2 at 5.29 Å and none of Ce1–Ce1 at 5.30 Å, −7.0; parallel, 0. The order that ends lowest has none of Ce1–Ce1 at 3.98 Å, all of Ce2–Ce2 at 5.29 Å and half of Ce1–Ce1 at 5.30 Å opposed. With each relaxed and with the full k-points, this state lies 16.8 meV per Ce below parallel spins. The list leaves out further states, from −6.5 up.", "In our runs on such 4f spins, the parallel order and the best opposed one mostly lie within a few meV, so a difference this large probably comes from another filling of the 4f orbitals. It isn't counted as a coupling of the spins, and the order is in doubt.", "This order shifts atoms by up to 0.01 Å, which is averaged out in the structure above.", "Band gap (BLYP): 0.11 eV, direct. Both edges belong to the majority spin. That is in the zone of the magnetic cell, which is twice as large as the crystal's primitive cell and folds its bands."], "on_the_method": {"caveats": ["In our runs on such 4f spins, the parallel order and the best opposed one mostly lie within a few meV, so a difference this large probably comes from another filling of the 4f orbitals. It isn't counted as a coupling of the spins, and the order is in doubt."]}}, "run_times": {"this_calculation": ["The learned potential PET-MAD, first guess at the structure, which DFT may not use (56 atoms): 25 s on 4 vCPUs (AMD EPYC).", "BLYP single point, 112 runs: from 36 s (56 atoms, 18 k-points, light settings) to 81 min (56 atoms, 18 k-points, spin-polarised, light settings) on 16 vCPUs, summing to 45 h.", "BLYP single point, 21 runs (spin-polarised): from 9.9 min to 3.7 h (both of those: 112 atoms, 12 k-points, light settings) on 32 vCPUs, summing to 30 h.", "BLYP relaxation, with its SCF unconverged, 11 runs (spin-polarised): from 9.5 min (56 atoms, 24 k-points) to 1.7 h (112 atoms, 24 k-points) on 16 vCPUs, summing to 10 h.", "BLYP relaxation, 10 runs (spin-polarised): from 28 min (56 atoms, 24 k-points, 7 steps) to 8.9 h (112 atoms, 18 k-points, 12 steps) on 32 vCPUs, summing to 38 h.", "BLYP relaxation, 5 runs (spin-polarised): from 9.8 min (56 atoms, 12 k-points, 10 steps) to 1.7 h (112 atoms, 18 k-points, 13 steps) on 16 vCPUs, summing to 4.8 h.", "BLYP single point, with its SCF unconverged, 25 runs (spin-polarised): from 6.1 min (56 atoms, 12 k-points) to 2.1 h (112 atoms, 24 k-points) on 16 vCPUs, summing to 14 h.", "BLYP relaxation, unconverged (112 atoms, 18 k-points, spin-polarised, 30 steps): 9.8 h on 32 vCPUs (AMD EPYC).", "BLYP single point with band energies, with its SCF unconverged, 5 runs (112 atoms, 24 k-points, spin-polarised): from 62 min to 1.8 h (both of those: bands at 45 k-points) on 16 vCPUs, summing to 7.3 h.", "BLYP single point with band energies (112 atoms, 24 k-points, bands at 45 k-points, spin-polarised): 13 h on 32 vCPUs (Intel Xeon).", "BLYP single point with band energies, 3 runs (112 atoms, 24 k-points, spin-polarised): from 2.6 h to 3.0 h (both of those: bands at 45 k-points) on 16 vCPUs, summing to 8.3 h.", "Together these used 4328 vCPU-hours."]}}